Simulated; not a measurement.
{"title": "A matched pair for the selective deposition of Mo: Mo(MeCp)(CO)₂(NO), with aniline as the inhibitor, on W(110) and on Si₃N₄", "precursor": "Mo(MeCp)(CO)₂(NO) [dicarbonyl(methylcyclopentadienyl)(nitrosyl)molybdenum]", "inhibitor": "aniline", "co-reactant": "H₂ [hydrogen]", "series": ["Selective deposition: each precursor, after aniline, on two surfaces. The first is bare W(110), and the second is amorphous Si₃N₄ with 4.3 NH₂ and 4.3 NH per nm²", "Selective deposition: Mo(MeCp)(CO)₂(NO) [dicarbonyl(methylcyclopentadienyl)(nitrosyl)molybdenum], after each inhibitor, on two surfaces. The first is bare W(110), and the second is amorphous Si₃N₄ with 4.3 NH₂ and 4.3 NH per nm²"], "method": "Plane-wave PAW DFT, on periodic slabs. Learned potentials quenched any glass and proposed the poses and paths, and r²SCAN+rVV10 refined the lowest, so it gives the structures, bond lengths and charges. The other functionals' energies are single points on those structures, with hybrids only where the slab has a gap. A lower pose or path may exist, and only a few sorts of first reaction were searched. On a layer those were up to three sorts at what is left of the surface, and one attack on the inhibitor.", "known_errors": "Such calculations failed our test of whether they predict a measured selectivity. A kinetic rule, which we fixed beforehand, turned their energies into a call of growth on one surface, on the other, or with no selectivity. It was right for 22 of 50 published cases (44%), where always saying “no selectivity” is right for 25. Of the 25 selective cases it got 6 and had 3 backwards, and it called 9 of the other 25 selective. Where all the functionals agreed it was right for 19 of 38. On 24 further cases it got 11, as does that same guess. This tests the slabs, the energies and that rule together, and says nothing of any one energy's accuracy. The simpler comparisons of rates that are given here weren't tested themselves, and neither they nor the methods' agreement should be read as a forecast of whether or where a film grows. Each surface is one small, ideal patch, which is taken to stay as it is. A rate is that of the most reactive site that was found, however scarce, so a face with few such sites can seem as reactive as one with many. Steps, grain boundaries, dirt, later reactions, the precursor's decomposition in the gas and the growth of nuclei are left out, so a ratio of first steps' rates isn't a film's selectivity. This method's transition states missed our check against measurements: r²SCAN+rVV10 put 18 of 19, mostly of small molecules on silicon and metals, lower against the gas than experiments do, and was off by 0.38 eV on average (76% of their mean size, or 3.7 decades in a rate at 250 °C), and rev-vdW-DF2 by 0.30 eV (59%). A second check judged r²SCAN+rVV10's mean errors by pass marks that we fixed beforehand. Its measurements are mostly of small molecules, and its desorptions mostly of weakly bound ones, near 200 K. The 55 free-energy barriers to desorption from metals were 22% off, mostly too high, which passes, but is no better than guessing one value for all (rev-vdW-DF2 was 30% off, mostly too low, and misses). Without Au and Ag r²SCAN+rVV10's error is 32%, which would miss. The 31 on bare oxides and graphite were 18% off, which passes (rev-vdW-DF2 was 29% off, and misses). The 20 prefactors of desorption were 1.5 decades off, mostly too high, which only just passes, but is no better than guessing one value for all. The 16 free-energy barriers to a first reaction on metals were 26% off, mostly too low, which misses (rev-vdW-DF2 was 26% off, mostly too low, and misses). The 14 free-energy barriers to a layer's decomposition on metals were 51% off, mostly too high, which misses, and is no better than guessing one value for all (rev-vdW-DF2 was 50% off, and misses). The worst was four times too high, in a perfect layer that left its fragments no free site, and 3 more layers gave no value. The 10 chances that a precursor reacts at a collision were 4.2 decades off, too high in 8, which misses, and is no better than guessing one value for all (rev-vdW-DF2 was 4.0 decades off, too high in 8, and misses). About half of those references are our estimates from the dose that saturates a face, whereas the calculation is for its best site. The 12 chances that H₂ or CH₄ reacts at a collision with a metal were 1.6 decades off, too high in 12, which passes (rev-vdW-DF2 was 1.0 decades off, too high in 10, and passes). The 43 full layers' densities were 27% off, which misses. On metals the outcome was right for 42 of 43 molecules that react on heating, and 18 of 27 that leave whole, which misses. Another 5 of its slowest cases hadn't ended. No rate was checked for a precursor of Mo, Ru or Hf, on a native oxide, or for any precursor on a layer. The Si₃N₄ slab isn't in its lowest form. The values here count from the slab as it was prepared, unless they say otherwise.", "definitions": "Energies are electronic ones, in eV, with no zero-point term. A binding energy, a top and a reaction energy count from the surface and the molecule apart, and are negative where they lie lower. A reaction's top is its highest saddle, or what stands in for one, and its products may lie higher still. Its barrier is that top above the whole molecule's bound state, as it's given. No barrier was searched between that state and the gas or a path's start, so the desorption barrier is taken as the binding's size. A reaction's values are those of the site where its path was followed, and its product may lie lower at another. A table of the fastest reaction's rates takes each method's own fastest at each temperature. But on a layer each reaction's way in from the gas was followed too, and gives the top where it's the harder step. A layer's loss counts from the intact layer, with any co-reactant apart. It's that of one of the better-held molecules, so a weaker one may go sooner, and the last ones later. A method that has no value for it is given r²SCAN+rVV10's in the fates. Those and the uptakes are a freshly dosed layer's, before any co-reactant. A star marks what is bound to the surface, and ·H a molecule or ligand that has taken up a hydrogen.", "rates": {"about": "Rates are by transition-state theory, from each named method's energies on r²SCAN+rVV10's structures, with a value for each temperature. The spread is the range of the methods' logarithms. rev-vdW-DF2 and optB88-vdW are close kin, so their agreement shows little. Gases are ideal, with their translation, rigid rotation, symmetry number and spin. Calculated vibrations are r²SCAN+rVV10's harmonic ones, of the whole molecule and of the surface's light atoms that it engages. A small imaginary one counts as real, and any under 50 cm⁻¹ is raised to that. Estimated vibrations come from a rule of ours, which turns a gas's rigid motions into soft vibrations and is fitted to calculated ones, so their prefactors are only typical ones. On 919 calculated states, most of them outside that fit, it misses the free energy's thermal part by 12% on average (about 13-fold in a rate at 280 °C), and by far more with bulky ligands, so it's shifted to match a like calculated state where there is one. For a bulky precursor that is bonded or reacting on an insulator's layer, that shift instead comes from fits of ours to how tightly its structure is held, made on about 4,000 calculated states. With each face left out in turn, they miss those states' thermal part by 5% on average (about threefold in a rate at 250 °C). They're less sure in the most crowded states, and at a top that is no saddle. On a conductor's layer the same fits are used, and are less sure, since they were made on insulators. They're corrected there by half of their mean miss on the clean face, for that precursor or else for others. Every site is taken to cover 0.2 nm², to match the calculated one, to ignore its neighbours and to trap each molecule that strikes it while it's empty. Desorption follows from that by detailed balance. “At once” marks a constant over kT/h, about 10¹³ s⁻¹, where this theory fails and no spread is given. A reaction's rate is how fast an unreacted site is converted for good, if that were its only reaction. A product can fall back until its by-product leaves, or until a further step uses it up, which is assumed to take a second. Only the time that a site spends unreacted is counted, so a rate can exceed that step's. A reaction with no barrier, whose product lies below the bound molecule, is taken straight from the gas, with no wait as that molecule, so its rate is an upper limit. A layer's group that leaves as a molecule counts as lost only once it's in the gas. An H atom that splits off an arriving molecule on a metal is assumed not to return. The rate includes the wait for a molecule, so it can't exceed the collisions, and methods that all reach that limit may still differ on the barrier. Tunnelling, other conformers and a weakly bound molecule's free gliding are left out, so the spread isn't the whole error. These are single steps on an ideal face, and not rates of growth.", "celsius": [150, 250, 350], "pressures_Pa": {"precursor": 10, "inhibitor": 100, "co-reactant": 100}}, "surfaces": {"W(110)": {"is": "bare W(110)", "work_function_eV": {"r²SCAN+rVV10": 4.99}}, "Si₃N₄": {"is": "amorphous Si₃N₄ with 4.3 NH₂ and 4.3 NH per nm²", "note": "This is one patch of 1.2 nm² of one glass, whose sites differ from each other and from other patches'. Its top has tetrahedra that share an edge, which may be unusually reactive.", "slab's_band_edges_from_the_vacuum_eV": {"r²SCAN+rVV10": {"highest_filled": -4.53, "lowest_empty": -0.76}, "HSE06-D3(BJ)": {"highest_filled": -5.15, "lowest_empty": -0.75}}}}, "precursor_on_the_clean_surfaces": {"W(110)": {"cell": "1.13 nm², 64 atoms before the gas, 3×3 k-points and 540 eV", "doubts": ["Some of these results are doubtful; see the notes after them."], "whole_molecule": {"held_by": "4 bonds between its Mo and the face's W, 6 bonds between its C and the face's W, 3 bonds between its N and the face's W and 3 bonds between its O and the face's W", "shortest_distances_Å": {"its Mo to the face's W": 2.66, "its C to the face's W": 2.06, "its N to the face's W": 2.02}, "its_most_stretched_bond": "N–O, by 24%", "bader_charge_of_the_bound_molecule_e": -3.11, "binding_energy_eV": {"r²SCAN+rVV10": -7.07, "rev-vdW-DF2": -6.22, "optB88-vdW": -6.0, "spread": "1.07 eV (15%)"}, "vibrations": "calculated", "desorption": {"log10_prefactor_per_second_at_250_C": 21.7, "log10_rate_constant_per_second": {"r²SCAN+rVV10": [-62.9, -46.7, -35.7], "rev-vdW-DF2": [-52.8, -38.5, -28.9], "optB88-vdW": [-50.1, -36.4, -27.1], "spread": [12.8, 10.3, 8.6]}}}, "fastest_reaction_by_r²SCAN+rVV10_at_250_C": {"equation": "Mo(MeCp)(CO)₂(NO) → O* + C₈H₇MoNO₂*", "doubts": ["Some of these results are doubtful; see the notes after them."], "sort": "scission of its N–O bond", "bader_charge_of_the_gas's_atoms_at_its_end_e": -4.17, "reaction_energy_eV": {"r²SCAN+rVV10": -11.29, "rev-vdW-DF2": -10.16, "optB88-vdW": -9.91, "spread": "1.38 eV (12%)"}, "vibrations": "calculated", "notes_on_the_results": {"doubts": ["No barrier was found on the path to its product, so its rate is an upper limit."]}}, "other_reactions": [{"equation": "Mo(MeCp)(CO)₂(NO) → Mo(MeCp)(CO)(NO)* + CO*", "r²SCAN+rVV10": {"reaction_energy_eV": -7.12}, "notes_on_the_results": {"doubts": ["At 250 °C its product mostly falls back."]}}], "notes_on_the_results": {"doubts": ["The bound molecule has a bond far longer than in the gas (N–O, by 24%), so it's only loosely called whole."]}}, "Si₃N₄": {"doubts": ["Some of these results are doubtful; see the notes after them."], "whole_molecule": {"held_by": "no bond or hydrogen bond, going by distances", "shortest_distances_Å": {"its Mo to the face's H": 3.07}, "bader_charge_of_the_bound_molecule_e": -0.04, "binding_energy_eV": {"r²SCAN+rVV10": -0.87, "rev-vdW-DF2": -0.76, "optB88-vdW": -1.0, "HSE06-D3(BJ)": -1.0, "ωB97M-V": -0.97, "spread": "0.24 eV (28%)"}, "vibrations": "calculated", "desorption": {"log10_prefactor_per_second_at_250_C": 18.1, "log10_rate_constant_per_second": {"r²SCAN+rVV10": [9.0, 10.7, 11.9], "rev-vdW-DF2": [10.3, 11.8, 12.8], "optB88-vdW": [7.5, 9.5, 10.9], "HSE06-D3(BJ)": [7.4, 9.4, 10.8], "ωB97M-V": [7.8, 9.8, 11.1], "spread": [2.9, 2.4, 2.0]}}}, "fastest_reaction_by_r²SCAN+rVV10_at_250_C": {"equation": "Mo(MeCp)(CO)₂(NO) → Mo(MeCp)(CO)(NO)* + CO", "sort": "loss of its CO to the gas", "lengths_at_its_top_Å": {"Mo–C, parting": 2.54, "Mo–N, forming": 2.22}, "reaction_energy_with_the_by_product_in_the_gas_eV": {"r²SCAN+rVV10": 0.24, "rev-vdW-DF2": 0.35, "optB88-vdW": 0.14, "HSE06-D3(BJ)": -0.01, "ωB97M-V": -0.22, "spread": "0.57 eV (237%)"}, "desorption_barrier_of_the_by_product_eV": {"r²SCAN+rVV10": 0.2, "rev-vdW-DF2": 0.17, "optB88-vdW": 0.24, "HSE06-D3(BJ)": 0.2, "ωB97M-V": 0.2, "spread": "0.07 eV (35%)"}, "vibrations": "calculated", "log10_prefactor_per_second_at_250_C": 12.5}, "other_reactions": [{"equation": "N–H* + Mo(MeCp)(CO)₂(NO) → N–Mo(CO)₂(NO)* + MeCpH", "r²SCAN+rVV10": {"reaction_energy_with_the_by_product_in_the_gas_eV": 0.72, "the_same_with_the_product_settled_to_a_lower_form_which_the_rates_do_not_use_eV": 0.35}}], "notes_on_the_results": {"doubts": ["D3's coefficients for Mo switch near these structures, by a step of about 0.09 eV for each such atom, so HSE06-D3(BJ)'s values are less sure."]}}}, "inhibitor_on_the_clean_surfaces": {"W(110)": {"cell": "1.13 nm², 64 atoms before the gas, 3×3 k-points and 510 eV", "whole_molecule": {"held_by": "10 bonds between its C and the face's W and 1 bond between its N and the face's W", "shortest_distances_Å": {"its C to the face's W": 2.19, "its N to the face's W": 2.28}, "its_most_stretched_bond": "C–C, by 6%", "bader_charge_of_the_bound_molecule_e": -1.12, "binding_energy_eV": {"r²SCAN+rVV10": -3.68, "rev-vdW-DF2": -3.2, "optB88-vdW": -2.91, "spread": "0.77 eV (21%)"}, "vibrations": "calculated", "desorption": {"log10_prefactor_per_second_at_250_C": 19.5, "log10_rate_constant_per_second": {"r²SCAN+rVV10": [-24.6, -16.1, -10.4], "rev-vdW-DF2": [-18.8, -11.5, -6.5], "optB88-vdW": [-15.3, -8.7, -4.2], "spread": [9.3, 7.4, 6.2]}}}, "fastest_reaction_by_r²SCAN+rVV10_at_250_C": {"equation": "aniline → NHPh* + H*, by N–H scission", "doubts": ["Some of these results are doubtful; see the notes after them."], "sort": "scission of its N–H bond", "lengths_at_its_top_Å": {"N–H, parting": 1.38}, "bader_charge_of_the_gas's_atoms_at_its_end_e": -1.82, "vibrations": "calculated", "log10_prefactor_per_second_at_250_C": 13.5, "notes_on_the_results": {"doubts": ["By r²SCAN+rVV10 at 250 °C its H could return within a second, so its rate holds only if that H is carried off.", "Its reaction energy is that of a lower form of the product, to which no way was calculated."]}}, "other_reactions": [{"equation": "aniline → C₆H₆N* + H*, by C–H scission"}]}, "Si₃N₄": {"whole_molecule": {"held_by": "1 hydrogen bond between its H and the face's N", "shortest_distances_Å": {"its H to the face's N": 2.11}, "bader_charge_of_the_bound_molecule_e": -0.02, "binding_energy_eV": {"r²SCAN+rVV10": -0.89, "rev-vdW-DF2": -0.82, "optB88-vdW": -0.97, "HSE06-D3(BJ)": -0.98, "ωB97M-V": -0.91, "spread": "0.16 eV (18%)"}, "vibrations": "calculated", "desorption": {"log10_prefactor_per_second_at_250_C": 17.1, "log10_rate_constant_per_second": {"r²SCAN+rVV10": [7.8, 9.6, 10.8], "rev-vdW-DF2": [8.7, 10.3, 11.4], "optB88-vdW": [6.8, 8.8, 10.1], "HSE06-D3(BJ)": [6.8, 8.8, 10.1], "ωB97M-V": [7.6, 9.4, 10.7], "spread": [1.9, 1.5, 1.3]}}}, "fastest_reaction_by_r²SCAN+rVV10_at_250_C": {"equation": "aniline → NHPh* + H*, by N–H scission, opening one of the face's Si–N bonds", "sort": "scission of its N–H bond", "lengths_at_its_top_Å": {"N–H, parting": 1.36, "N–Si, parting": 1.89, "H–N, forming": 1.26, "N–Si, forming": 2.05}, "bader_charge_of_the_gas's_atoms_at_its_end_e": -0.46, "vibrations": "calculated", "log10_prefactor_per_second_at_250_C": 11.9}, "other_reactions": [{"equation": "NH₂* + aniline → NHPh* + NH₃", "r²SCAN+rVV10": {"reaction_energy_with_the_by_product_in_the_gas_eV": -0.27}}]}}, "inhibitor_layers": {"W(110)": {"form": "a layer of C₆H₆N from aniline, held by N–W and C–W bonds (aniline → C₆H₆N* + ½ H₂)", "molecules_in_the_cell": 4, "molecules_per_nm2": 2.7, "height_Å": 3.5, "bonds_to_the_face": {"N–W": {"for_each_molecule": 2.0, "mean_Å": 2.21}, "C–W": {"for_each_molecule": 6.0, "mean_Å": 2.4}}, "share_of_the_face_hidden_from_above": 0.9, "widest_opening_from_above_Å": 1.9, "widest_opening_with_one_missing_Å": 4.2, "energy_of_adding_the_first_eV": {"r²SCAN+rVV10": -3.16, "rev-vdW-DF2": -2.84, "optB88-vdW": -2.62, "spread": "0.54 eV (17%)"}, "loss_by_H₂": {"equation": "C₆H₆N* + H₂ → aniline + H*", "doubts": ["Some of these results are doubtful; see the notes after them."], "note": "In r²SCAN+rVV10 its top is crossed far faster than this, and the rate is set by the escape of what leaves.", "reaction_energy_with_the_by_product_in_the_gas_eV": {"rev-vdW-DF2": 1.9, "optB88-vdW": 1.74}, "vibrations": "calculated", "notes_on_the_results": {"doubts": ["Its path passes through a minimum at -1.43 eV in r²SCAN+rVV10, and its rate includes the wait there, with another state's vibrations standing in for that minimum's.", "The layer is crowded, in that its weakest molecule gains 1.6 eV less than a lone one in r²SCAN+rVV10. Any one molecule's loss can relieve that, so a fast loss may only thin the layer."]}}}, "Si₃N₄": {"no_layer": "No layer was built, since by r²SCAN+rVV10 the whole molecule leaves within a second even at 100 °C, and no reaction that was found would leave a lasting product within an hour at 1 kPa and up to 400 °C."}}, "precursor_on_a_full_layer": {"W(110)": {"cell": "1.48 nm², with 136 atoms in the slab and its layer, 2×2 k-points and a cutoff of 540 eV", "not_searched": ["No further reaction was searched, since in the learned potential the precursor reacts freely with the face itself."], "whole_molecule": {"held_by": "no bond or hydrogen bond, going by distances", "shortest_distances_Å": {"its H to an inhibitor's C": 2.58}, "height_of_its_Mo_above_the_undisturbed_layer's_highest_heavy_atom_Å": 1.2, "bader_charge_of_the_bound_molecule_e": -0.04, "binding_energy_eV": {"r²SCAN+rVV10": -0.89, "rev-vdW-DF2": -0.75, "optB88-vdW": -0.98, "spread": "0.23 eV (26%)"}, "vibrations": "estimated", "desorption": {"log10_prefactor_per_second_at_250_C": 17.9, "log10_rate_constant_per_second": {"r²SCAN+rVV10": [8.6, 10.4, 11.6], "rev-vdW-DF2": [10.2, 11.7, 12.7], "optB88-vdW": [7.6, 9.6, 10.9], "spread": [2.6, 2.1, 1.8]}}}}}, "precursor_on_a_layer_with_one_molecule_missing": {"W(110)": {"cell": "1.48 nm², with 123 atoms in the slab and its layer, 2×2 k-points and a cutoff of 540 eV", "not_searched": ["No further reaction was searched, since in the learned potential the precursor reacts freely with the face itself."], "whole_molecule": {"held_by": "bonding of its O to the face's W, hydrogen bonding of its N to an inhibitor's H and hydrogen bonding of its O to an inhibitor's H", "shortest_distances_Å": {"its N to an inhibitor's H": 1.87, "its O to the face's W": 1.95}, "height_of_its_Mo_above_the_undisturbed_layer's_highest_heavy_atom_Å": 1.7, "bader_charge_of_the_bound_molecule_e": -1.27, "binding_energy_eV": {"r²SCAN+rVV10": -1.2, "rev-vdW-DF2": -0.91, "optB88-vdW": -1.17, "spread": "0.29 eV (24%)"}, "vibrations": "estimated", "desorption": {"log10_prefactor_per_second_at_250_C": 19.4, "log10_rate_constant_per_second": {"r²SCAN+rVV10": [5.5, 8.2, 10.0], "rev-vdW-DF2": [9.0, 11.0, 12.3], "optB88-vdW": [5.9, 8.5, 10.2], "spread": [3.5, 2.8, 2.3]}}}, "fastest_reaction_by_r²SCAN+rVV10_at_250_C": {"equation": "Mo(MeCp)(CO)₂(NO) → O* + C₈H₇MoNO₂*", "doubts": ["Some of these results are doubtful; see the notes after them."], "sort": "scission of its N–O bond", "reaction_energy_eV": {"r²SCAN+rVV10": -7.63, "rev-vdW-DF2": -6.78, "optB88-vdW": -6.68, "spread": "0.95 eV (12%)"}, "vibrations": "estimated", "notes_on_the_results": {"doubts": ["No barrier was found on the path to its product, so its rate is an upper limit.", "That nothing hinders its way from the gas is the learned potential's finding alone."]}}, "other_reactions": [{"equation": "Mo(MeCp)(CO)₂(NO) → its products* (Mo–C parted)", "doubts": ["Some of these results are doubtful; see the notes after them."], "r²SCAN+rVV10": {"reaction_energy_eV": -4.35}, "notes_on_the_results": {"doubts": ["No barrier was found.", "That nothing hinders its way from the gas is the learned potential's finding alone."]}}]}}, "comparison": {"about": "These are calculated steps on ideal slabs, and no forecast of whether or where a film grows, even where the methods agree. A rule that we built on such steps called 22 of 50 published cases of selective deposition rightly (44%), where always saying “no selectivity” gets 25. What follows comes from the same states as the rates above. The precursor's uptake is how often an empty site gains it for at least a second. Where the bound molecule stays that long, every collision is assumed to count, less any that a calculated saddle before that state turns back. Otherwise it's the collisions times the chance of its likeliest reaction that leaves its central atom there. It has a range where a product can fall back or carry that atom off, or where the whole molecule, if it ignored its neighbours, would fill most sites but leaves within a second, as the further step that uses that state up takes a second or no time. Where r²SCAN+rVV10 has a by-product leave within that second, its calculated exit is the further step, and gives no range. By our own criterion the inhibitor stays where a lone molecule takes the layer's form within 100 s at 100 Pa, and then can't return to the gas within a second. A form that loses an H to a metal, or an acidic one to a bare metallic nitride's N or a metal's adsorbed O (whose hop to the metal is assumed), stays instead unless it's over 0.2 eV uphill in free energy, with that H adsorbed or gone as H₂ at 0.1 Pa, and always where we lack the H's energy. The layer is then taken to be complete, unless heat removes one of its molecules, or takes one over the top of a scission on a metal (other than a β hydrogen's), within a second, which may only thin it, and the precursor then has no rate. Nor has it where a form that wouldn't last crosses such a top, or loses one of two fragments other than H, sooner than it returns to the gas. Otherwise, where no form stays the surface is taken to be clean, though a few molecules may still break there, and where only another form does, whose layer wasn't calculated, the precursor has no rate. A layer is full by our own cut-off on what a further molecule gains, and a missing molecule's site is as it was before the inhibitor came. Further bonds, cross-links and reactions of a molecule's leftover ligands are left out, and only a few sorts of loss were searched. A form that has given off a by-product is assumed not to return, though on a hydroxylated oxide it might, by taking a neighbouring OH's proton.", "the_inhibitor's_fate": {"W(110)": {"note": "These leave out its decomposition, which has no calculated rate.", "r²SCAN+rVV10": ["stays unless it decomposes", "stays unless it decomposes", "stays unless it decomposes"], "rev-vdW-DF2": ["stays unless it decomposes", "stays unless it decomposes", "stays unless it decomposes"], "optB88-vdW": ["stays unless it decomposes", "stays unless it decomposes", "stays unless it decomposes"]}, "Si₃N₄": {"r²SCAN+rVV10": ["reacts too slowly to stay", "reacts too slowly to stay", "reacts too slowly to stay"], "rev-vdW-DF2": ["reacts too slowly to stay", "reacts too slowly to stay", "reacts too slowly to stay"], "optB88-vdW": ["reacts too slowly to stay", "reacts too slowly to stay", "reacts too slowly to stay"], "HSE06-D3(BJ)": ["reacts too slowly to stay", "reacts too slowly to stay", "reacts too slowly to stay"], "ωB97M-V": ["reacts too slowly to stay", "reacts too slowly to stay", "reacts too slowly to stay"]}}, "log10_of_the_precursor's_uptake_on_W(110)_over_that_on_Si₃N₄": {"without the inhibitor": {"r²SCAN+rVV10": [11.4, 10.3, 9.5], "rev-vdW-DF2": [12.9, 11.5, 10.5], "optB88-vdW": [9.8, 9.0, 8.4], "spread": [3.1, 2.5, 2.1]}}, "at_250_C": {"the inhibitor": "By r²SCAN+rVV10, on W(110) the inhibitor stays unless it decomposes, and on Si₃N₄ it reacts too slowly to stay. On W(110) no rate is given for the layer's loss by heat.", "without the inhibitor": "By r²SCAN+rVV10, on W(110) the precursor binds by 7.1 eV and stays, and is assumed to be taken up at every collision, which is an upper limit, as any barrier on its way in is left out. On W(110) its bound state already has a bond far longer than in the gas, and so is partly reacted. On Si₃N₄ the precursor is taken up by reacting (Mo(MeCp)(CO)₂(NO) → Mo(MeCp)(CO)(NO)* + CO), at about 10^-6 s⁻¹. Its calculated uptake is at least tenfold faster on W(110) by all 3 methods."}}, "run_times": {"about": "Measured hours of all the calculations that this pair draws on, most of which other records share. A card is a GPU.", "programs": ["dft", "dft", "PET-MAD-S 1.6.0", "simple-dftd3 1.7"], "r²SCAN+rVV10": {"core_hours": 1505.03, "card_hours": 0.13}, "rev-vdW-DF2": {"core_hours": 107.94}, "optB88-vdW": {"core_hours": 175.34}, "HSE06-D3(BJ)": {"core_hours": 8.02, "card_hours": 0.07}, "ωB97M-V": {"core_hours": 51.88, "card_hours": 0.13}, "searches, and other runs": {"core_hours": 471.8, "card_hours": 0.2}}}